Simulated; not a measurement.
{"material": "amorphous SiO₂/largely crystalline HfO₂ with an oxide layer of 50% Bi and 50% Zr", "family": "dipole layers between amorphous silica and largely crystalline hafnia", "design": {"dopant": "Bi", "codopant": "Zr", "share": 50}, "added_cations_1e14_per_cm2": {"Bi": 3.63, "Zr": 3.63}, "method": "Learned potentials made this structure. NEP89 quenched the two films, and PET-MAD relaxed them, and then, with every mass set to 25 u, melted the middle of the stack at 5000 K, held it at 3200 K for 4.5 ps, cooled it to 1400 K in 9 ps and then to 100 K, and relaxed it. r²SCAN at 500 eV (PAW, Γ point, dipole correction) then relaxed it for up to 12 steps, towards 0.12 eV/Å. Atoms tagged 0 stayed where the potentials put them, and those tagged 2 moved as one body. The undoped stacks' and crystalline oxides' values were calculated beforehand in the DFT code, with the same PAW files. A threshold shift is the vacuum step of a blank, which is the same stack with a layer of HfO₂, less this stack's.", "check_against_measurements": "This method missed its check: for six elements, differences between mean shifts were 0.32 V off, where 0.25 was allowed and predicting no change gives 0.44. That supports a large change's direction, and not its size. The other quantities are unchecked. No measured shift was compared for Bi. No measured shift was compared for Zr.", "limits": "There is no silicon channel, gate metal or fixed charge, and the layer was put at the interface by hand. The potentials have no explicit long-range electrostatics. PET-MAD's energies favour large dipoles more than r²SCAN's do, so it probably exaggerates differences between layers. The slab's free faces can set its gap. The melt's height is fixed by an assumed volume for each oxide, which the added thickness mostly repeats.", "note": "This is one small glass. Its step scatters from glass to glass by 0.6 to 1.2 V, depending on the layer, so only the mean of many is a prediction. A state's shares are as the DFT code divides it among the atoms, and another division would give other shares.", "zero_of_the_shifts": "The blank only adds HfO₂ to HfO₂, which should shift nothing, yet its vacuum step lies 0.26 ± 0.05 V from that of the stack with no layer, for an unknown cause. So the zero of these shifts is unsure by about that much, and those from the blank were mostly more negative than the measured ones.", "threshold_shift_of_all_cells_V": {"mean": -0.333, "standard_error": 0.068, "cells": 127, "mean_from_the_stack_with_no_layer": -0.069}, "r2SCAN": {"vacuum_step_hafnia_less_silica_eV": -1.494, "slab_gap_eV": 4.052, "highest_filled_state_shares": {"O": 0.82, "Si": 0.02, "Hf": 0.01, "Zr": 0.02, "Bi": 0.13}, "lowest_empty_state_shares": {"O": 0.44, "Si": 0.01, "Hf": 0.08, "Zr": 0.06, "Bi": 0.4}, "threshold_shift_V": 0.077, "largest_force_left_eV_per_angstrom": 0.116, "dopants": {"Bi": {"effective_coordination_number": 4.31, "oxygen_bond_angstrom": 2.262, "share_of_its_oxygens_on_Si": 0.5, "share_of_its_oxygens_on_Hf": 0.29}, "Zr": {"effective_coordination_number": 4.76, "oxygen_bond_angstrom": 2.052, "share_of_its_oxygens_on_Si": 0.24, "share_of_its_oxygens_on_Hf": 0.53}}, "Si_O_Si_bridges": 44, "oxygens_on_one_Si": 9, "O_O_bonds": 0}, "structure_from_the_learned_potentials": {"cell_angstrom": [10.5, 10.5, 30.0], "elements": "O O O O O O Si O O O O O Si Si O O Si O O Si O O Si Si O O O Si O Si Si O O O O O Si O O O Si O O Si Si Si O Si Si Si Si Si O O Si Si O O O O O Si O O Si O O O O O O O Hf O Hf Hf O Hf Hf Hf O Hf O O O O O O O Hf Hf O Hf Hf O O O O Hf O O O Hf O O O O Hf O O O O O Hf O O O Hf Hf Hf O Hf O O O Hf Hf O O O O O O O O O O Hf Hf O O O Hf O O Zr O Zr Bi O O O O Zr Bi O O Bi O O O O Bi Zr O O", "tags": "1101110100001111010000111111010101100110101000101111100111111001100000012111212122221221212121112122112121121112211121111222212211221222212111221111111111111111111111", "positions_angstrom": [[0.853, 3.547, 15.444], [2.654, 10.03, 13.125], [5.738, 10.232, 6.559], [4.904, 8.866, 13.692], [0.708, 3.31, 12.745], [4.49, 1.268, 10.864], [6.43, 6.566, 7.787], [8.963, 3.612, 11.287], [1.25, 0.537, 7.672], [0.655, 1.933, 5.551], [3.642, 8.702, 6.997], [6.142, 5.999, 9.309], [4.983, 2.105, 12.17], [5.033, 6.589, 10.317], [10.058, 1.341, 9.342], [3.684, 10.348, 15.506], [0.728, 7.141, 8.188], [2.231, 1.858, 9.718], [9.621, 7.134, 5.641], [8.644, 1.46, 8.526], [10.139, 5.967, 7.945], [3.02, 0.403, 5.879], [3.646, 4.995, 12.42], [5.432, 7.447, 13.124], [9.028, 4.59, 13.66], [4.916, 1.007, 13.402], [2.588, 4.708, 13.851], [1.68, 3.345, 14.072], [0.461, 9.756, 5.446], [4.057, 10.221, 13.873], [0.999, 1.764, 8.708], [4.666, 5.266, 11.115], [2.16, 6.698, 7.535], [0.941, 7.18, 9.781], [6.496, 2.61, 11.914], [4.944, 6.432, 7.072], [1.363, 0.512, 6.055], [7.689, 2.241, 9.584], [10.379, 5.74, 11.745], [7.773, 0.113, 8.3], [3.372, 0.691, 9.873], [8.379, 9.39, 6.129], [8.591, 1.1, 11.927], [7.14, 9.61, 7.186], [4.124, 10.233, 6.936], [3.674, 7.267, 7.708], [4.047, 3.373, 12.478], [10.28, 2.947, 6.536], [1.198, 6.595, 11.258], [9.942, 4.259, 12.373], [1.758, 9.562, 11.872], [7.921, 2.37, 11.19], [10.028, 0.879, 14.219], [0.056, 8.493, 7.592], [9.87, 8.713, 6.14], [3.282, 9.19, 16.706], [1.408, 7.974, 12.108], [2.377, 5.575, 11.508], [2.594, 2.062, 14.433], [6.764, 7.119, 14.031], [0.382, 10.381, 11.888], [9.252, 5.818, 6.589], [8.962, 2.128, 7.074], [5.614, 7.602, 11.496], [9.572, 0.18, 12.823], [9.746, 4.379, 5.945], [3.961, 7.389, 9.303], [6.796, 8.162, 7.85], [7.65, 5.815, 6.994], [4.055, 0.388, 8.43], [0.745, 3.134, 7.852], [2.615, 9.885, 10.517], [5.147, 6.836, 23.024], [1.702, 1.875, 20.898], [5.198, 0.755, 18.978], [8.65, 5.928, 19.203], [5.146, 2.952, 24.497], [6.87, 8.684, 20.411], [3.396, 4.248, 24.127], [1.537, 0.788, 19.113], [1.647, 2.952, 24.499], [6.898, 9.499, 24.125], [10.397, 0.469, 22.739], [6.896, 2.998, 22.543], [10.05, 6.707, 14.918], [5.149, 8.204, 24.495], [5.146, 0.144, 24.549], [7.306, 3.63, 15.809], [3.395, 2.997, 22.542], [1.687, 5.866, 19.163], [3.397, 9.498, 24.125], [6.758, 7.33, 18.895], [6.894, 4.248, 24.127], [10.373, 3.394, 20.488], [5.16, 1.545, 17.029], [5.147, 4.428, 20.699], [3.397, 0.47, 22.735], [3.315, 1.952, 18.852], [8.645, 6.834, 23.025], [10.4, 8.248, 22.538], [10.422, 2.042, 19.07], [10.344, 4.818, 18.954], [10.397, 9.496, 24.126], [1.669, 4.405, 20.655], [3.398, 5.72, 22.738], [3.437, 4.696, 18.885], [5.148, 1.861, 20.794], [1.646, 6.834, 23.023], [10.354, 10.052, 18.775], [8.836, 1.253, 17.107], [5.02, 9.691, 20.424], [8.647, 8.203, 24.496], [8.646, 0.145, 24.554], [6.904, 3.327, 20.49], [9.414, 9.1, 16.243], [5.476, 5.742, 17.066], [10.398, 2.996, 22.545], [8.647, 0.759, 19.069], [10.395, 8.637, 20.391], [3.387, 3.269, 20.433], [6.9, 10.09, 18.809], [5.148, 1.585, 23.024], [3.398, 8.247, 22.54], [1.646, 5.394, 24.55], [5.146, 5.394, 24.552], [5.091, 5.905, 19.263], [1.647, 1.584, 23.027], [8.648, 2.953, 24.5], [3.418, 7.185, 18.981], [8.6, 4.46, 20.719], [8.643, 5.394, 24.553], [6.895, 5.72, 22.737], [1.607, 7.145, 20.866], [6.9, 8.248, 22.539], [1.646, 8.202, 24.494], [6.899, 0.472, 22.737], [1.648, 0.143, 24.552], [3.39, 8.494, 20.46], [10.396, 4.248, 24.129], [1.502, 1.087, 17.034], [5.167, 7.161, 20.913], [8.645, 7.188, 20.81], [8.649, 1.585, 23.028], [10.394, 5.72, 22.739], [1.547, 6.041, 17.099], [0.036, 7.551, 16.689], [6.816, 2.178, 18.812], [6.039, 3.502, 17.129], [8.818, 7.225, 13.216], [8.816, 9.306, 13.193], [6.898, 4.706, 18.846], [4.371, 6.227, 13.405], [8.647, 9.702, 20.598], [3.248, 1.884, 16.329], [6.669, 7.521, 16.637], [4.06, 3.733, 16.299], [10.443, 7.338, 18.845], [3.392, 5.776, 15.841], [1.747, 9.684, 20.413], [3.508, 9.96, 18.159], [8.611, 6.424, 17.175], [4.326, 8.005, 16.444], [9.4, 4.472, 15.744], [10.229, 0.386, 16.134], [1.72, 8.803, 16.471], [8.552, 1.904, 20.842]]}, "structure_after_r2SCAN": {"cell_angstrom": [10.5, 10.5, 30.0], "elements": "O O O O O O Si O O O O O Si Si O O Si O O Si O O Si Si O O O Si O Si Si O O O O O Si O O O Si O O Si Si Si O Si Si Si Si Si O O Si Si O O O O O Si O O Si O O O O O O O Hf O Hf Hf O Hf Hf Hf O Hf O O O O O O O Hf Hf O Hf Hf O O O O Hf O O O Hf O O O O Hf O O O O O Hf O O O Hf Hf Hf O Hf O O O Hf Hf O O O O O O O O O O Hf Hf O O O Hf O O Zr O Zr Bi O O O O Zr Bi O O Bi O O O O Bi Zr O O", "tags": "1101110100001111010000111111010101100110101000101111100111111001100000012111212122221221212121112122112121121112211121111222212211221222212111221111111111111111111111", "positions_angstrom": [[0.593, 3.943, 15.282], [2.47, 10.296, 13.066], [5.738, 10.232, 6.559], [4.656, 9.083, 13.65], [0.451, 3.507, 12.616], [4.446, 1.327, 10.856], [6.43, 6.566, 7.787], [8.743, 3.878, 11.162], [1.25, 0.537, 7.672], [0.655, 1.933, 5.551], [3.642, 8.702, 6.997], [6.142, 5.999, 9.309], [4.869, 2.263, 12.118], [5.043, 6.649, 10.307], [10.052, 1.349, 9.342], [3.407, 10.738, 15.438], [0.728, 7.141, 8.188], [2.231, 1.899, 9.701], [9.621, 7.134, 5.641], [8.644, 1.46, 8.526], [10.139, 5.967, 7.945], [3.02, 0.403, 5.879], [3.52, 5.14, 12.352], [5.223, 7.674, 13.067], [8.791, 4.847, 13.543], [4.782, 1.222, 13.395], [2.376, 4.942, 13.675], [1.416, 3.631, 13.927], [0.461, 9.756, 5.446], [3.851, 10.484, 13.848], [0.999, 1.764, 8.708], [4.661, 5.373, 11.156], [2.16, 6.698, 7.535], [0.885, 7.321, 9.764], [6.374, 2.769, 11.821], [4.944, 6.432, 7.072], [1.363, 0.512, 6.055], [7.65, 2.318, 9.487], [10.281, 5.959, 11.731], [7.773, 0.113, 8.3], [3.355, 0.724, 9.856], [8.379, 9.39, 6.129], [8.52, 1.322, 11.818], [7.14, 9.61, 7.186], [4.124, 10.233, 6.936], [3.674, 7.267, 7.708], [3.902, 3.51, 12.42], [10.28, 2.947, 6.536], [1.138, 6.736, 11.234], [9.718, 4.495, 12.271], [1.648, 9.687, 11.825], [7.797, 2.556, 11.082], [9.895, 1.076, 14.092], [0.056, 8.493, 7.592], [9.87, 8.713, 6.14], [2.865, 9.651, 16.63], [1.393, 8.091, 12.112], [2.317, 5.691, 11.336], [2.318, 2.355, 14.304], [6.552, 7.408, 13.996], [0.231, 10.433, 11.795], [9.252, 5.818, 6.589], [8.962, 2.128, 7.074], [5.549, 7.75, 11.458], [9.442, 0.353, 12.716], [9.746, 4.379, 5.945], [3.961, 7.389, 9.303], [6.796, 8.162, 7.85], [7.65, 5.815, 6.994], [4.055, 0.388, 8.43], [0.745, 3.134, 7.852], [2.554, 9.943, 10.489], [4.696, 7.581, 22.842], [1.249, 2.591, 20.72], [4.788, 1.38, 18.846], [8.204, 6.58, 19.033], [4.696, 3.697, 24.315], [6.451, 9.332, 20.218], [2.946, 4.993, 23.945], [1.084, 1.459, 18.968], [1.196, 3.697, 24.318], [6.447, 10.244, 23.943], [9.946, 1.214, 22.557], [6.446, 3.743, 22.361], [9.682, 7.088, 14.725], [4.698, 8.949, 24.313], [4.696, 0.889, 24.367], [6.968, 4.208, 15.678], [2.944, 3.742, 22.36], [1.246, 6.518, 19.004], [2.946, 10.243, 23.943], [6.342, 7.946, 18.702], [6.444, 4.993, 23.945], [9.928, 4.067, 20.302], [4.805, 2.075, 16.886], [4.708, 5.12, 20.516], [2.946, 1.215, 22.553], [2.905, 2.545, 18.69], [8.194, 7.579, 22.843], [9.95, 8.993, 22.357], [9.978, 2.706, 18.879], [9.895, 5.461, 18.783], [9.946, 10.241, 23.944], [1.236, 5.089, 20.478], [2.947, 6.466, 22.556], [3.004, 5.327, 18.689], [4.718, 2.564, 20.622], [1.196, 7.579, 22.841], [9.93, 10.698, 18.58], [8.464, 1.8, 16.895], [4.606, 10.37, 20.3], [8.196, 8.948, 24.314], [8.196, 0.89, 24.372], [6.473, 4.002, 20.31], [8.965, 9.559, 16.126], [5.062, 6.267, 16.862], [9.947, 3.741, 22.363], [8.211, 1.417, 18.876], [9.96, 9.3, 20.19], [2.956, 3.937, 20.237], [6.475, 10.716, 18.64], [4.697, 2.33, 22.842], [2.947, 8.992, 22.358], [1.196, 6.139, 24.368], [4.696, 6.139, 24.37], [4.649, 6.558, 19.074], [1.196, 2.329, 22.845], [8.197, 3.698, 24.318], [2.956, 7.81, 18.84], [8.154, 5.159, 20.557], [8.192, 6.139, 24.371], [6.445, 6.465, 22.555], [1.142, 7.85, 20.685], [6.45, 8.994, 22.358], [1.196, 8.947, 24.312], [6.448, 1.217, 22.555], [1.197, 0.888, 24.37], [2.958, 9.187, 20.258], [9.945, 4.993, 23.947], [1.14, 1.604, 16.91], [4.731, 7.85, 20.714], [8.2, 7.885, 20.626], [8.198, 2.33, 22.846], [9.944, 6.465, 22.557], [1.125, 6.573, 16.939], [-0.396, 8.016, 16.483], [6.418, 2.803, 18.65], [5.663, 4.082, 16.957], [8.516, 7.462, 12.98], [8.604, 9.523, 13.08], [6.465, 5.332, 18.67], [4.178, 6.447, 13.337], [8.222, 10.39, 20.408], [2.904, 2.349, 16.2], [6.297, 8.042, 16.399], [3.666, 4.224, 16.158], [9.987, 7.969, 18.648], [2.984, 6.244, 15.671], [1.306, 10.371, 20.252], [3.129, 10.47, 18.054], [8.18, 6.93, 16.966], [3.862, 8.422, 16.378], [9.13, 4.864, 15.63], [9.885, 0.804, 16.061], [1.278, 9.349, 16.369], [8.126, 2.605, 20.663]]}, "run_times": ["melt and quench of 2 cells with the learned potential PET-MAD, 64 runs (166 atoms): 2,964 to 5,564 s each on 4 vCPUs (AMD EPYC).", "r²SCAN relaxation, 128 runs (166 atoms): 110 to 725 s each on 16 vCPUs (AMD EPYC, Intel Xeon).", "HSE06 single point, 4 runs (166 atoms): 494 to 808 s each on 16 vCPUs (AMD EPYC, Intel Xeon)."]}